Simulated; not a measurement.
{"formula": "Mg3CuAg4", "space_group": "I4/mmm", "property": "orbital make-up of the electronic states", "method": {"name": "r²SCAN, with Löwdin's projections of the states", "program": "our DFT code", "known_error": "In our tests on 61 crystals, our DFT code and VASP agreed within 0.05 eV on a centre and 1 point on a share nine times in ten, but another choice of orbitals often changes a share by 10 to 60% of itself, and typically moves a centre by 0.1 eV, or by 0.3 for an early metal's d and 0.7 for a metal's p."}, "notes": ["Our DFT code projects the states on free atoms' orbitals, made orthogonal by Löwdin's method, and our own script averages over energy, so counts and shares are approximate.", "A shell's centre is the mean energy of the middle 80% of its filled states, over all its element's atoms, and its marks are the means around their 10% and 90% points. Its count includes its share of the bonds, so a formally empty shell has one too.", "Energies are from the Fermi level, and states are counted down to −12 eV. A shell may have gaps between its marks, so its centre is a mean and needn't be a level. Weight in a distant band can pull a mark far out, and the centre too.", "Densities of states are of both spins, and are converged to about 5%, except beside narrow peaks and in dips. Those at the Fermi level are averaged over about 0.1 eV, so beside a steep edge they take in its tail."], "caution": "Some of these results are doubtful; see the notes after them.", "values": {"filled_shells": {"Cu 3d": {"electrons_per_atom": 9.8, "centre_eV": -2.51, "lower_mark_eV": -3.6, "upper_mark_eV": -2.0}, "Ag 4d": {"electrons_per_atom": 9.9, "centre_eV": -5.34, "lower_mark_eV": -6.1, "upper_mark_eV": -4.4}}, "states_at_the_fermi_level_per_eV_per_atom": 0.28, "mean_states_per_eV_per_atom_in_ranges_from_the_fermi_level": {"−1.5 to 0 eV": 0.31, "−0.3 to 0 eV": 0.29, "0 to 0.3 eV": 0.28, "0 to 1.5 eV": 0.25}, "shares_at_the_fermi_level_percent": {"Ag 4d": 5, "Cu 3d": 3, "the rest": 91}, "states_at_the_fermi_level_per_eV_per_atom_of_its_element": {"Cu 3d": 0.077, "Ag 4d": 0.03}}, "structure": {"cell": {"a": 4.593, "c": 12.858}, "sites": [["Mg", "2a", 0, 0, 0], ["Mg", "4e", 0, 0, 0.2557], ["Cu", "2b", 0, 0, 0.5], ["Ag", "8g", 0, 0.5, 0.1192]], "relaxed_in": "r²SCAN", "starting_structure": "a calculated one from the Alexandria database"}, "ground_state": {"method": "r²SCAN", "program": "our DFT code", "energy_above_hull_meV_per_atom": 48, "magnetic_order": "none"}, "notes_on_the_results": {"notes": ["Within 1.5 eV of the Fermi level the density of states, per eV and atom and averaged over about 0.1 eV, is highest (0.33) at −0.80 eV. Within 1.5 eV of the Fermi level it is lowest (0.21) at the upper end of that range.", "The rest of the states lies in shells that aren't named, such as most elements' outer s, or in no orbital, as between the atoms. At the Fermi level it is so large that the named shells are a poor description. Most metals' empty p shells aren't projected on, so their neighbours' counts and shares take in part of that weight."]}, "run_times": {"this_property": ["Our DFT code, r²SCAN single point with density of states (8 atoms, 8×8×8 k-mesh, 15×15×15 k-mesh for the density of states): 14 s on 16 vCPUs (AMD EPYC)."]}}